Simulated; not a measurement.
{"formula": "CrB", "space_group": "I4_1/amd", "property": "plasma frequency and Fermi velocity", "method": {"name": "r²SCAN", "program": "The DFT code and BoltzTraP2 26.3.1", "known_error": "In our tests on 28 metals, its plasma frequencies missed the measured ones by 13% in the median and were mostly too high, most of all in the magnets Fe and FeSn, at 1.7 and 2.6 times the measured."}, "notes": ["BoltzTraP2 interpolated the bands from 1146 irreducible k-points. The sums over the Fermi surface are at 300 K, without spin–orbit coupling, averaged over magnetic domains. The plasma frequency is Drude's, unscreened. All electrons are taken to have one mean free path λ, which isn't calculated. Correlations that make electrons heavier are left out.", "These are the figures of the magnetic order that is given, and can change much with that order."], "caution": "Some of these results are doubtful; see the notes after them.", "values": {"plasma_frequency_eV": 3.27, "rms_fermi_velocity_1e5_m_per_s": 2.66, "resistivity_times_mean_free_path_1e-16_ohm_m2": 13.3, "lowest_plasma_frequency_eV": 3.15, "highest_plasma_frequency_eV": 3.32, "resistivity_times_mean_free_path_along_best_axis_1e-16_ohm_m2": 12.9, "resistivity_times_mean_free_path_along_worst_axis_1e-16_ohm_m2": 14.2}, "structure": {"origin_choice": 2, "cell": {"a": 2.907, "c": 15.594}, "sites": [["Cr", "8e", 0, 0.25, 0.0724], ["B", "8e", 0, 0.25, 0.2174]], "relaxed_in": "r²SCAN", "starting_structure": "a calculated one from the Materials Project"}, "ground_state": {"method": "r²SCAN", "program": "dft", "energy_above_hull_meV_per_atom": 0, "magnetic_order": "antiferromagnetic", "kind_of_order_is_decided_in_this_method": false}, "notes_on_the_results": {"notes": ["The plasma frequency is 3.32 eV in the ab plane and 3.15 along c, with a root mean square of 3.27.", "The resistivity times λ is 12.9 × 10⁻¹⁶ Ω m² in the ab plane and 14.2 along c, with a harmonic mean of 13.3.", "These figures aren't quite converged: between the two densest k-meshes that were used, the lowest, the middle and the highest plasma frequency differ by 0.16, 0.22 and 0.12 eV, and their root mean square by 5%.", "A check of the slopes at some points suggests that the interpolation makes the plasma frequency about 5% too low.", "The remaining notes are on the crystal's structure and ground state.", "The magnetic order is undecided, since the lowest states are too close to rank with confidence. DFT often gives a metal weak moments that the real one lacks, so this one's may not be real."]}, "run_times": {"this_property": ["r²SCAN single point with band energies, 6 runs (16 atoms, 800 k-points, spin-polarised): from 32 s (bands at 170 k-points) to 72 s (bands at 320 k-points) on 16 vCPUs (AMD EPYC), summing to 4.5 min.", "BoltzTraP2, band interpolation and Boltzmann transport, 3 runs (16 atoms, 16 bands): from 8 s (170 irreducible k-points) to 14 s (1,146 irreducible k-points) on 4 vCPUs (AMD EPYC), summing to 30 s.", "Together these used 75 vCPU-minutes."]}}